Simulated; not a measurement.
{"material": "amorphous SiO₂/largely crystalline HfO₂ with an oxide layer of 75% Y and 25% Rb", "family": "dipole layers between amorphous silica and largely crystalline hafnia", "design": {"dopant": "Y", "codopant": "Rb", "share": 25}, "added_cations_1e14_per_cm2": {"Rb": 1.81, "Y": 5.44}, "method": "Learned potentials made this structure. NEP89 quenched the two films, and PET-MAD relaxed them, and then, with every mass set to 25 u, melted the middle of the stack at 5000 K, held it at 3200 K for 4.5 ps, cooled it to 1400 K in 9 ps and then to 100 K, and relaxed it. r²SCAN at 500 eV (PAW, Γ point, dipole correction) then relaxed it for up to 12 steps, towards 0.12 eV/Å. Atoms tagged 0 stayed where the potentials put them, and those tagged 2 moved as one body. The undoped stacks' and crystalline oxides' values were calculated beforehand in the DFT code, with the same PAW files. A threshold shift is the vacuum step of a blank, which is the same stack with a layer of HfO₂, less this stack's.", "check_against_measurements": "This method missed its check: for six elements, differences between mean shifts were 0.32 V off, where 0.25 was allowed and predicting no change gives 0.44. That supports a large change's direction, and not its size. The other quantities are unchecked. No measured shift was compared for Rb. Measured with Y alone, in other stacks: −0.14 V for 0.1 nm of its oxide, and −0.22 V for 0.7 nm (Zheng et al., IEEE Transactions on Electron Devices, 2022).", "limits": "There is no silicon channel, gate metal or fixed charge, and the layer was put at the interface by hand. The potentials have no explicit long-range electrostatics. PET-MAD's energies favour large dipoles more than r²SCAN's do, so it probably exaggerates differences between layers. The slab's free faces can set its gap. The melt's height is fixed by an assumed volume for each oxide, which the added thickness mostly repeats.", "note": "This is one small glass. Its step scatters from glass to glass by 0.6 to 1.2 V, depending on the layer, so only the mean of many is a prediction. A state's shares are as the DFT code divides it among the atoms, and another division would give other shares.", "zero_of_the_shifts": "The blank only adds HfO₂ to HfO₂, which should shift nothing, yet its vacuum step lies 0.26 ± 0.05 V from that of the stack with no layer, for an unknown cause. So the zero of these shifts is unsure by about that much, and those from the blank were mostly more negative than the measured ones.", "threshold_shift_of_all_cells_V": {"mean": -1.014, "standard_error": 0.09, "cells": 125, "mean_from_the_stack_with_no_layer": -0.749}, "r2SCAN": {"vacuum_step_hafnia_less_silica_eV": -1.461, "slab_gap_eV": 4.627, "highest_filled_state_shares": {"O": 0.95, "Si": 0.03, "Hf": 0.0, "Y": 0.01, "Rb": 0.0}, "lowest_empty_state_shares": {"O": 0.43, "Si": 0.0, "Hf": 0.56, "Y": 0.0, "Rb": 0.0}, "threshold_shift_V": -0.316, "largest_force_left_eV_per_angstrom": 0.115, "dopants": {"Rb": {"effective_coordination_number": 7.3, "oxygen_bond_angstrom": 2.951, "share_of_its_oxygens_on_Si": 0.62, "share_of_its_oxygens_on_Hf": 0.56}, "Y": {"effective_coordination_number": 4.85, "oxygen_bond_angstrom": 2.247, "share_of_its_oxygens_on_Si": 0.5, "share_of_its_oxygens_on_Hf": 0.62}}, "Si_O_Si_bridges": 40, "oxygens_on_one_Si": 16, "O_O_bonds": 0}, "structure_from_the_learned_potentials": {"cell_angstrom": [10.5, 10.5, 30.0], "elements": "O O Si O Si Si Si O O O O Si O O O O O O O Si O Si O Si O Si Si O O Si O Si O O O O O Si O O Si O Si Si O O Si O O O O Si Si O O O Si O Si O O O O O O O O Si O Si Si O O O O O Hf O O Hf Hf Hf O O Hf O O O O O Hf O O Hf Hf Hf Hf O O O O O Hf O Hf O O O Hf O O O O O O O Hf Hf Hf Hf Hf O Hf Hf O O O O O O Hf O O Hf O O O Hf O O Hf O O O O Y Y O Y O Rb Y Y O Rb O O Y O O O O", "tags": "101011100100100101101010100100100100001110111010000001001110011101100010112121111111211222211212121111211221211222221111112121111111211112211111111111111111111111", "positions_angstrom": [[6.143, 1.861, 12.663], [4.858, 1.587, 7.815], [4.932, 6.798, 9.718], [4.294, 5.002, 6.894], [2.725, 0.926, 14.912], [6.168, 3.397, 12.158], [1.115, 9.702, 16.604], [9.667, 4.363, 6.298], [8.791, 8.791, 8.441], [4.206, 0.797, 14.319], [9.619, 6.216, 7.961], [8.195, 3.984, 6.919], [4.057, 5.988, 10.834], [8.882, 0.385, 5.347], [7.023, 5.058, 6.563], [8.358, 5.577, 10.545], [2.601, 3.229, 6.082], [3.745, 1.303, 10.148], [0.641, 1.271, 11.496], [2.325, 1.642, 6.183], [9.249, 3.19, 14.707], [7.65, 1.052, 6.192], [2.111, 4.725, 12.225], [9.894, 7.629, 8.698], [6.215, 6.906, 13.009], [5.708, 5.776, 7.15], [1.197, 8.036, 6.422], [9.907, 6.115, 12.629], [0.794, 8.129, 8.019], [0.125, 5.529, 6.868], [5.777, 7.9, 10.539], [8.999, 10.402, 8.447], [2.305, 1.253, 7.786], [8.827, 6.105, 15.61], [0.942, 1.291, 5.44], [7.701, 0.554, 7.744], [5.988, 5.991, 8.738], [3.509, 1.893, 8.693], [9.5, 3.174, 10.734], [7.378, 8.475, 16.048], [3.657, 5.06, 12.145], [0.524, 9.231, 5.569], [6.5, 8.14, 11.988], [5.205, 6.672, 14.255], [2.502, 10.162, 12.388], [8.339, 3.732, 8.516], [1.11, 0.343, 12.767], [3.242, 3.494, 8.702], [4.696, 9.592, 7.259], [5.389, 7.23, 6.489], [7.774, 2.646, 6.14], [4.857, 0.524, 6.557], [4.173, 8.086, 7.166], [6.847, 3.52, 10.701], [3.883, 7.493, 8.66], [3.593, 0.827, 5.574], [8.258, 4.036, 10.091], [5.783, 7.432, 18.236], [9.111, 6.744, 11.393], [1.544, 5.079, 7.528], [6.196, 0.616, 5.659], [8.765, 1.385, 12.418], [4.002, 5.789, 13.583], [10.131, 7.414, 10.284], [0.556, 6.672, 5.801], [9.147, 0.559, 9.911], [4.611, 3.762, 12.062], [10.387, 0.167, 5.927], [2.803, 8.039, 6.306], [2.924, 4.26, 7.297], [9.614, 1.563, 11.084], [10.269, 0.291, 7.537], [7.885, 1.215, 18.188], [8.386, 1.009, 21.77], [6.05, 4.489, 22.83], [0.474, 7.846, 20.418], [1.776, 6.236, 23.806], [5.007, 6.232, 21.363], [3.363, 0.589, 19.909], [1.474, 9.698, 20.042], [1.807, 6.29, 19.97], [6.682, 2.752, 17.957], [6.057, 5.84, 15.42], [8.456, 8.088, 21.891], [9.461, 0.987, 23.584], [0.378, 8.267, 16.304], [7.769, 6.282, 20.314], [6.049, 0.989, 22.837], [8.247, 2.737, 23.931], [3.105, 7.987, 23.768], [6.938, 6.242, 22.211], [4.779, 10.451, 17.39], [9.924, 9.698, 19.188], [1.776, 9.733, 23.81], [4.019, 7.939, 21.985], [6.939, 2.738, 22.212], [1.167, 3.009, 20.265], [8.245, 6.231, 23.927], [9.011, 6.932, 18.184], [2.853, 4.508, 20.162], [0.939, 4.744, 15.482], [9.898, 4.372, 17.675], [9.462, 4.487, 23.571], [1.624, 6.332, 18.022], [7.662, 4.505, 15.312], [3.101, 0.985, 23.757], [0.024, 2.729, 22.868], [7.295, 4.692, 17.536], [6.939, 9.739, 22.215], [8.487, 4.364, 21.824], [2.572, 6.316, 21.981], [8.244, 9.733, 23.937], [0.023, 6.235, 22.871], [0.023, 9.733, 22.88], [6.048, 7.989, 22.838], [0.736, 4.482, 24.644], [4.023, 4.482, 21.888], [4.013, 0.983, 21.914], [0.071, 6.073, 16.798], [8.782, 4.587, 19.592], [7.724, 1.87, 13.985], [9.7, 2.738, 19.726], [9.461, 7.987, 23.58], [8.965, 8.043, 19.912], [3.103, 4.489, 23.756], [1.697, 2.55, 18.425], [2.471, 2.647, 21.911], [2.507, 9.709, 21.948], [2.302, 9.952, 15.492], [4.751, 2.695, 18.159], [7.223, 6.86, 17.115], [5.021, 9.702, 21.361], [0.735, 0.987, 24.653], [8.996, 0.857, 19.788], [4.613, 7.961, 14.947], [2.601, 1.969, 16.157], [3.183, 8.083, 20.01], [1.775, 2.734, 23.804], [0.734, 7.982, 24.652], [7.404, 9.562, 20.123], [3.371, 1.333, 18.018], [0.259, 4.946, 20.26], [7.582, 0.171, 14.815], [4.955, 2.712, 21.419], [1.89, 9.974, 18.026], [9.226, 9.271, 15.028], [0.362, 4.349, 13.394], [8.117, 7.979, 11.787], [0.38, 2.708, 16.561], [0.65, 0.945, 20.542], [3.72, 5.018, 16.92], [4.429, 0.525, 12.009], [5.114, 9.192, 19.134], [0.024, 9.817, 13.354], [1.813, 7.669, 12.009], [6.853, 2.719, 15.835], [1.533, 1.517, 13.918], [5.6, 9.782, 15.393], [10.452, 0.331, 16.315], [7.191, 3.232, 19.935], [5.933, 9.5, 12.595], [7.077, 4.059, 13.353]]}, "structure_after_r2SCAN": {"cell_angstrom": [10.5, 10.5, 30.0], "elements": "O O Si O Si Si Si O O O O Si O O O O O O O Si O Si O Si O Si Si O O Si O Si O O O O O Si O O Si O Si Si O O Si O O O O Si Si O O O Si O Si O O O O O O O O Si O Si Si O O O O O Hf O O Hf Hf Hf O O Hf O O O O O Hf O O Hf Hf Hf Hf O O O O O Hf O Hf O O O Hf O O O O O O O Hf Hf Hf Hf Hf O Hf Hf O O O O O O Hf O O Hf O O O Hf O O Hf O O O O Y Y O Y O Rb Y Y O Rb O O Y O O O O", "tags": "101011100100100101101010100100100100001110111010000001001110011101100010112121111111211222211212121111211221211222221111112121111111211112211111111111111111111111", "positions_angstrom": [[6.194, 1.591, 12.409], [4.858, 1.587, 7.815], [4.907, 6.759, 9.707], [4.294, 5.002, 6.894], [2.65, 0.683, 14.588], [6.16, 3.168, 12.014], [0.981, 9.485, 16.244], [9.667, 4.363, 6.298], [8.791, 8.791, 8.441], [4.149, 0.559, 14.035], [9.619, 6.216, 7.961], [8.195, 3.984, 6.919], [4.058, 5.887, 10.783], [8.882, 0.385, 5.347], [7.023, 5.058, 6.563], [8.397, 5.518, 10.584], [2.601, 3.229, 6.082], [3.728, 1.272, 10.13], [0.708, 1.003, 11.131], [2.325, 1.642, 6.183], [9.201, 2.97, 14.598], [7.65, 1.052, 6.192], [2.089, 4.462, 12.011], [9.894, 7.629, 8.698], [6.155, 6.591, 12.874], [5.708, 5.776, 7.15], [1.197, 8.036, 6.422], [10.022, 6.009, 12.596], [0.794, 8.129, 8.019], [0.125, 5.529, 6.868], [5.793, 7.838, 10.542], [8.999, 10.402, 8.447], [2.305, 1.253, 7.786], [8.722, 5.916, 15.331], [0.942, 1.291, 5.44], [7.701, 0.554, 7.744], [5.988, 5.991, 8.738], [3.509, 1.893, 8.693], [9.613, 3.15, 10.699], [7.272, 8.185, 15.707], [3.631, 4.828, 11.972], [0.524, 9.231, 5.569], [6.504, 7.914, 12.01], [5.148, 6.349, 14.122], [2.511, 9.794, 12.069], [8.339, 3.732, 8.516], [1.126, 0.029, 12.388], [3.242, 3.494, 8.702], [4.696, 9.592, 7.259], [5.389, 7.23, 6.489], [7.774, 2.646, 6.14], [4.857, 0.524, 6.557], [4.173, 8.086, 7.166], [6.936, 3.388, 10.626], [3.883, 7.493, 8.66], [3.593, 0.827, 5.574], [8.322, 3.994, 10.084], [5.664, 7.219, 17.941], [9.201, 6.679, 11.402], [1.544, 5.079, 7.528], [6.196, 0.616, 5.659], [9.021, 1.417, 12.426], [3.961, 5.439, 13.473], [10.121, 7.422, 10.286], [0.556, 6.672, 5.801], [8.99, 0.568, 9.904], [4.624, 3.561, 11.853], [10.387, 0.167, 5.927], [2.803, 8.039, 6.306], [2.924, 4.26, 7.297], [9.691, 1.508, 10.991], [10.269, 0.291, 7.537], [7.612, 0.858, 17.922], [8.24, 0.74, 21.434], [5.894, 4.219, 22.485], [0.324, 7.592, 20.108], [1.619, 5.965, 23.461], [4.856, 5.958, 21.01], [3.221, 0.306, 19.565], [1.32, 9.447, 19.708], [1.645, 6.036, 19.643], [6.519, 2.464, 17.713], [5.987, 5.538, 15.288], [8.291, 7.8, 21.558], [9.304, 0.716, 23.239], [0.286, 8.031, 15.895], [7.624, 6.013, 19.972], [5.892, 0.718, 22.492], [8.09, 2.466, 23.586], [2.948, 7.717, 23.423], [6.782, 5.971, 21.866], [4.628, 10.205, 17.055], [9.785, 9.451, 18.864], [1.619, 9.462, 23.465], [3.868, 7.666, 21.646], [6.782, 2.468, 21.867], [1.009, 2.754, 19.924], [8.088, 5.961, 23.582], [8.921, 6.705, 17.876], [2.687, 4.25, 19.822], [0.88, 4.542, 15.153], [9.788, 4.158, 17.306], [9.306, 4.217, 23.226], [1.516, 6.122, 17.697], [7.665, 4.237, 15.201], [2.944, 0.715, 23.412], [-0.133, 2.459, 22.523], [7.232, 4.415, 17.37], [6.782, 9.469, 21.87], [8.343, 4.103, 21.48], [2.424, 6.046, 21.64], [8.087, 9.463, 23.592], [-0.134, 5.964, 22.526], [-0.134, 9.462, 22.534], [5.891, 7.718, 22.493], [0.579, 4.212, 24.299], [3.865, 4.21, 21.546], [3.858, 0.714, 21.583], [-0.015, 5.841, 16.458], [8.626, 4.326, 19.243], [7.688, 1.646, 13.84], [9.559, 2.461, 19.265], [9.304, 7.717, 23.235], [8.828, 7.795, 19.592], [2.946, 4.218, 23.411], [1.581, 2.299, 18.105], [2.318, 2.386, 21.57], [2.351, 9.447, 21.609], [2.207, 9.705, 15.155], [4.593, 2.441, 17.883], [7.111, 6.634, 16.854], [4.864, 9.436, 21.029], [0.579, 0.717, 24.308], [8.829, 0.595, 19.454], [4.504, 7.647, 14.76], [2.495, 1.721, 15.826], [3.028, 7.823, 19.676], [1.618, 2.464, 23.459], [0.578, 7.711, 24.306], [7.262, 9.294, 19.812], [3.234, 1.07, 17.691], [0.095, 4.686, 19.904], [7.571, -0.09, 14.562], [4.793, 2.44, 21.077], [1.737, 9.72, 17.681], [9.106, 8.924, 14.571], [0.304, 4.05, 13.068], [8.144, 7.829, 11.953], [0.286, 2.472, 16.254], [0.505, 0.7, 20.216], [3.569, 4.7, 16.624], [4.438, 0.2, 11.794], [4.934, 8.954, 18.806], [0.011, 9.54, 12.99], [1.966, 7.437, 13.26], [6.782, 2.43, 15.641], [1.521, 1.227, 13.527], [5.55, 9.509, 15.1], [10.345, 0.112, 15.946], [7.057, 2.909, 19.675], [5.915, 9.224, 12.701], [7.015, 3.802, 13.258]]}, "run_times": ["melt and quench of 2 cells with the learned potential PET-MAD, 64 runs (162 atoms): 2,376 to 4,956 s each on 4 vCPUs (AMD EPYC, Intel Xeon).", "r²SCAN relaxation, 126 runs (162 atoms): 130 to 880 s each on 16 vCPUs (AMD EPYC, Intel Xeon).", "HSE06 single point, 4 runs (162 atoms): 788 to 1,684 s each on 16 vCPUs (Intel Xeon)."]}